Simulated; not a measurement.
{"formula": "K5TaO4Cl2", "space_group": "Amm2", "property": "effective masses", "method": {"name": "r²SCAN without spin–orbit coupling or phonons, as the bare bands' conductivity masses, averaged over each edge's carriers at 300 K", "program": "The DFT code and BoltzTraP2 26.3.1", "known_error": "We have no test on bands as narrow as its holes', whose masses depend strongly on the functional, and whose real carriers often hop as small polarons, while in our tests the electrons' masses of 12 semiconductors were 8% off HSE06's."}, "notes": ["A carrier's mass is the harmonic mean over directions.", "The distance to the next band is the least at one k-point, among the states within 0.1 eV of the edge.", "Values are capped at 50 mₑ. A heavier mass is only rough, and the interpolation's noise can make it far too light.", "Coordinates of k are in the reciprocal axes of the conventional cell.", "The remaining notes are on the crystal's structure and ground state.", "In a wide-gap oxide of Ti, V, Nb, Ta, Mo or W, the gap in r²SCAN is typically 0 to 15% below the measured edge of absorption, by our tests."], "structure": {"cell": {"a": 8.32, "b": 10.207, "c": 6.541}, "sites": [["K", "2a", 0, 0, 0], ["K", "8f", 0.2916, 0.1799, 0.3861], ["Ta", "2b", 0.5, 0, 0.8998], ["O", "4c", 0.3213, 0, 0.0703], ["O", "4e", 0.5, 0.1479, 0.7315], ["Cl", "4d", 0, 0.1947, 0.6544]], "relaxed_in": "r²SCAN", "starting_structure": "a calculated one from the Alexandria database"}, "values": {"electron_mass_mₑ": 0.56, "electron_masses_by_direction_mₑ": {"along b": 0.56, "along a": 0.57, "along c": 0.57}, "electron_density_of_states_mass_mₑ": 0.56, "effective_density_of_conduction_states_at_300_K_per_cm3": 1e+19, "conduction_bottom_at": "Γ", "distance_to_the_next_conduction_band_eV": 1.59, "hole_mass_mₑ": 4.9, "hole_masses_by_direction_mₑ": {"along c": 1.9, "along a": 12, "along b": "over 50"}, "hole_density_of_states_mass_mₑ": 8.8, "effective_density_of_valence_states_at_300_K_per_cm3": 6.5e+20, "valence_top_at": "zone-boundary point k = (0, 1, 0)", "distance_to_the_next_valence_band_eV": 0.0}, "ground_state": {"method": "r²SCAN", "program": "dft", "energy_above_hull_meV_per_atom": 53, "magnetic_order": "none"}, "notes_on_the_results": {"notes": ["Holes, whose edge lies at the zone-boundary point k = (0, 1, 0): 1.94 mₑ along c, 12.2 along a and 65 along b, with a harmonic mean of 4.90. Their density-of-states mass, with all bands and valleys, is 8.78 mₑ. At the edge's own wavevector, the next band lies 0.07 eV lower. Among the states within 0.1 eV of the edge, that vertical distance falls to zero."]}, "run_times": {"this_property": ["r²SCAN single point with band energies (12 atoms, 45 k-points, bands at 42 k-points): 38 s on 4 vCPUs (Intel Xeon).", "r²SCAN single point with band energies, 4 runs (12 atoms, 45 k-points): from 29 s (bands at 320 k-points) to 81 s (bands at 247 k-points) on 16 vCPUs (Intel Xeon), summing to 3.1 min.", "BoltzTraP2, band interpolation and Boltzmann transport (12 atoms, 5 bands, 495 irreducible k-points): 3 s on 4 vCPUs (AMD EPYC).", "Together these used 53 vCPU-minutes."]}}